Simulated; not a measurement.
{"formula": "HfZr3Sn2C2", "space_group": "P3m1", "property": "electric field gradients and quadrupole couplings", "method": {"name": "r²SCAN", "program": "dft", "known_error": "In our tests on 74 crystals, 83 quadrupole couplings of various elements lay typically 10% from the measured ones, and within 25% four times in five, though small ones can be far off."}, "notes": ["The gradients are for atoms at rest. Vzz is the tensor's principal value of largest size. A coupling is the size of eQVzz/h, for the isotope's tabulated quadrupole moment Q (Stone, IAEA, INDC(NDS)-0833, 2021). A site's number counts its element's sites in the structure's order.", "Spin–orbit coupling is left out, which can move the gradients at and beside Hf and Sn. In our tests it moved some heavy elements' by next to nothing, and Bi's in Bi₂Se₃ by over half."], "values": {"sites": {"Hf": {"Vzz_1e21_V_per_m2": 9.47, "asymmetry": 0.0, "Vzz_axis": "along c", "isotope": "177Hf", "quadrupole_coupling_size_MHz": 772, "highest_NQR_line_MHz": 165}, "Zr1": {"Vzz_1e21_V_per_m2": 3.69, "asymmetry": 0.0, "isotope": "91Zr", "quadrupole_coupling_size_MHz": 15.7, "highest_NQR_line_MHz": 4.71}, "Zr2": {"Vzz_1e21_V_per_m2": 3.64, "asymmetry": 0.0, "isotope": "91Zr", "quadrupole_coupling_size_MHz": 15.5, "highest_NQR_line_MHz": 4.65}, "Zr3": {"Vzz_1e21_V_per_m2": 3.35, "asymmetry": 0.0, "isotope": "91Zr", "quadrupole_coupling_size_MHz": 14.2, "highest_NQR_line_MHz": 4.27}, "Sn1": {"Vzz_1e21_V_per_m2": -31.2, "asymmetry": 0.0}, "Sn2": {"Vzz_1e21_V_per_m2": -29.9, "asymmetry": 0.0}, "C1": {"Vzz_1e21_V_per_m2": 0.16, "asymmetry": 0.0}, "C2": {"Vzz_1e21_V_per_m2": 0.12, "asymmetry": 0.0}}}, "structure": {"cell": {"a": 3.363, "c": 14.611}, "sites": [["Hf", "1a", 0, 0, 0], ["Zr", "1a", 0, 0, 0.3286], ["Zr", "1b", "1/3", "2/3", 0.5], ["Zr", "1b", "1/3", "2/3", 0.831], ["Sn", "1a", 0, 0, 0.6657], ["Sn", "1b", "1/3", "2/3", 0.1632], ["C", "1c", "2/3", "1/3", 0.4141], ["C", "1c", "2/3", "1/3", 0.9188]], "relaxed_in": "r²SCAN", "starting_structure": "a calculated one from the Open Quantum Materials Database"}, "ground_state": {"method": "r²SCAN", "program": "dft", "energy_above_hull_meV_per_atom": 4, "magnetic_order": "none"}, "notes_on_the_results": {"notes": ["At Zr1, Zr2, Zr3, Sn1, Sn2, C1 and C2, a coarser mesh of k-points may change the gradient by up to a quarter, or by 0.04 × 10²¹ V/m² where it is small."]}, "run_times": {"this_property": ["r²SCAN single point with electric field gradients, 2 runs (8 atoms): 12 s (1,805 k-points) and 23 s (3,042 k-points) on 16 vCPUs (AMD EPYC)."]}}